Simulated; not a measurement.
{"formula": "LaRuSi3", "space_group": "I4mm", "property": "relaxed structure and formation energy", "method": {"name": "r²SCAN", "program": "dft", "known_error": "On alloys and other crystals with few anions or none in our tests, it missed measured formation enthalpies by 0.05 eV per atom and volumes by 1.5% on average."}, "notes": ["A learned potential took the relaxation's first steps, and DFT finished it. No distortion of lower symmetry was looked for, except any that an order of spins or orbitals brings, so the crystal may be unstable against one.", "The hull is built from a list of measured and predicted phases of these elements, in the same method. Most of those were relaxed by a learned potential and then loosely by DFT, which in a few left the potential's cell as it was.", "In our tests the cohesive energies of 22 transition metals missed by 0.4 eV per atom on average, and a compound carries its elements' errors in proportion.", "The states at the Fermi level are averaged over about 0.1 eV.", "A label such as Si1 counts that element's sites, in the structure's order.", "The formation energy is relative to double hcp La, hcp Ru and diamond Si.", "Our list of phases has no other structure of this formula, so none was compared."], "values": {"formation_energy_eV_per_atom": -0.73, "energy_above_hull_meV_per_atom": 4, "cohesive_energy_eV_per_atom": 5.58, "band_gap_eV": 0.0, "states_at_fermi_level_per_eV_per_atom": 0.37, "unenhanced_sommerfeld_coefficient_mJ_per_K2_per_mol_of_atoms": 0.86, "density_g_per_cm3": 5.94, "volume_Å3_per_atom": 18.12, "magnetic_order": "none", "dimensions_of_bonding": 3, "is_polar": true, "nearest_neighbours_Å": {"Ru–Si": 2.37, "La–Si": 3.12}, "neighbours": {"La": "12 Si (4 at 3.12, 4 at 3.19 and 4 at 3.37 Å) and 5 Ru (4 at 3.40 and 1 at 3.42 Å)", "Ru": "5 Si at 2.37 Å and 5 La (4 at 3.40 and 1 at 3.42 Å)", "Si1": "1 Ru at 2.37 Å, 4 Si at 2.65 Å and 4 La at 3.12 Å", "Si2": "2 Ru at 2.37 Å (128° apart), 2 Si at 2.65 Å and 4 La (2 at 3.19 and 2 at 3.37 Å) [4 more Si at 3.01 Å]"}, "lowest_mixture_of_other_formulas": [{"formula": "LaRuSi2", "space_group": "P2_1/m", "share_of_atoms": 0.4, "formation_energy_eV_per_atom": -0.882, "structure_is_from": "the Materials Project"}, {"formula": "LaSi2", "space_group": "I4_1/amd", "share_of_atoms": 0.3, "formation_energy_eV_per_atom": -0.705, "structure_is_from": "the Materials Project"}, {"formula": "RuSi2", "space_group": "Cmce", "share_of_atoms": 0.3, "formation_energy_eV_per_atom": -0.566, "structure_is_from": "the Materials Project"}], "energy_above_that_mixture_meV_per_atom": 4}, "measured": ["The measured Sommerfeld coefficient is 6.5 mJ/K² per mole of formula units, at a low temperature, by relaxation calorimetry, on a polycrystal (Smidman et al., arXiv:1502.01231, 2015).", "Measured: Sommerfeld coefficient 1.3 mJ/(K² mol of atoms) (at a low temperature, by relaxation calorimetry, on a polycrystal)."], "structure": {"cell": {"a": 4.261, "c": 9.977}, "sites": [["La", "2a", 0, 0, 0], ["Ru", "2a", 0, 0, 0.3432], ["Si", "2a", 0, 0, 0.5804], ["Si", "4b", 0, 0.5, 0.2383]], "relaxed_in": "r²SCAN", "before_relaxation": {"source": "a calculated one from the Materials Project", "space_group": "I4mm", "cell": {"a": 4.265, "c": 9.964}, "sites": [["La", "2a", 0, 0, 0], ["Ru", "2a", 0, 0, 0.3436], ["Si", "2a", 0, 0, 0.5816], ["Si", "4b", 0, 0.5, 0.2386]]}}, "notes_on_the_results": {"notes": ["The relaxed crystal is itself among the listed phases, one from the Materials Project, and the Materials Project or the COD lists a sample in its space group.", "No lower state came from starting with parallel or opposed spins."]}, "run_times": {"relaxation_and_ground_state": ["The learned potential PET-MAD, first guess at the structure, which DFT may not use (5 atoms): 9 s on 4 vCPUs (AMD EPYC).", "r²SCAN single point, 11 runs: from 3 s (5 atoms, 400 k-points, light settings) to 80 s (10 atoms, 216 k-points, spin-polarised, light settings) on 4 vCPUs, summing to 3.5 min.", "r²SCAN single point (10 atoms, 256 k-points, spin-polarised, light settings): 26 s on 16 vCPUs (Intel Xeon).", "r²SCAN relaxation (5 atoms, 400 k-points, 6 steps): 36 s on 4 vCPUs (Intel Xeon).", "r²SCAN single point with band energies (5 atoms, 512 k-points, bands at 210 k-points): 11 s on 4 vCPUs (AMD EPYC 9R45).", "Together these used 25 vCPU-minutes."]}}